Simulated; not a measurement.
{"formula": "Mg2P2Se6", "space_group": "R-3", "property": "self-trapping of a carrier as a small polaron", "of": {"carrier": "hole"}, "method": {"name": "r²SCAN+rVV10 supercell at one k-point, searched from several distortions in PBEsol, with the carrier's self-interaction avoided by taking its energy from an orbital of the distorted, neutral cell and its forces from a run with a twentieth of it", "program": "VASP 6.6.1, with our DFT code for the permittivities", "known_error": "In 34 cases in oxides and halides, of which only three were free holes, it agreed with measurement on whether a carrier traps itself."}, "notes": ["A starting distortion around a single atom was calculated for Se, and for no other element.", "The remaining notes are on the crystal's structure and ground state.", "The gap in r²SCAN+rVV10 is typically 20 to 30% too narrow, by our tests."], "values": {"trapping_energy_eV": 0.0}, "structure": {"cell": {"a": 6.394, "c": 20.234}, "sites": [["Mg", "6c", 0, 0, 0.1678], ["P", "6c", 0, 0, 0.4451], ["Se", "18f", 0.0016, 0.3384, 0.2514]], "relaxed_in": "r²SCAN+rVV10", "starting_structure": "a measured one from the Crystallography Open Database"}, "ground_state": {"method": "r²SCAN+rVV10", "program": "our DFT code", "energy_above_hull_meV_per_atom": 0, "magnetic_order": "none"}, "notes_on_the_results": {"notes": ["The supercell has 50 atoms, and its images lie 10.0 Å apart. In that cell, at one mean-value k-point, away from Γ, VASP relaxed four starting distortions with PBEsol, in which none bound the hole, and then the likeliest of them with r²SCAN+rVV10. In r²SCAN+rVV10, at that k-point, the undistorted cell's highest filled orbital is 98% on Se, counting only what lies within spheres about the atoms.", "No self-trapped hole was found. From the likeliest starting structure it spread too far to count as localised in both functionals, even when the forces that it exerts on the atoms were artificially increased. So the trapping energy is given as 0. A large polaron, wider than the cell, isn't ruled out."]}, "run_times": {"this_property": ["Our DFT code, r²SCAN single point, 2 runs (10 atoms): 6 s (50 k-points) and 24 s (196 k-points) on 4 vCPUs (Intel Xeon).", "Our DFT code, r²SCAN single point with band energies, 3 runs (10 atoms, 50 k-points): from 7 s (bands at 45 k-points) to 22 s (bands at 65 k-points) on 4 vCPUs (Intel Xeon), summing to 38 s.", "Our DFT code, r²SCAN DFPT Γ-point phonons, permittivity and Born charges with their ground state (10 atoms, 81 k-points, further k-points of its own for the field's response): 52 s on 16 vCPUs (AMD EPYC).", "pydefect, finite-size charge corrections, 2 runs: 2 s each on 4 vCPUs."]}}